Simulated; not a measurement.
{"formula": "MnNiSb", "space_group": "F-43m", "property": "relaxed structure and ground state", "method": {"name": "PBE+D3", "program": "dft", "in_general": "The crystal is relaxed with density functional theory in a plane-wave PAW code, using PBE+D3, with spin. That is PBE, a GGA functional, with the D3(BJ) correction for dispersion forces. DFT starts from a learned potential's guess (PET-MAD or PET-OMat) where that lies near the starting structure, and from the starting structure too where the guess goes far. A few collinear magnetic orders are tried wherever a moment survives, and the relaxation keeps the starting symmetry unless such an order lowers it. All this is at 0 K, for perfectly ordered crystals, without zero-point energy, spin–orbit coupling or a Hubbard U."}, "values": {"volume_Å3_per_atom": 16.61, "density_g_per_cm3": 7.85, "formation_energy_eV_per_atom": -0.192, "band_gap_eV": 0.0, "magnetic_order": "ferromagnetic", "net_spin_moment_μB_per_formula_unit": 4.0, "largest_atomic_spin_moment_μB": 3.57}, "structure": {"cell": {"a": 5.841}, "sites": [["Mn", "4a", 0, 0, 0], ["Ni", "4c", 0.25, 0.25, 0.25], ["Sb", "4b", 0.5, 0.5, 0.5]], "relaxed_in": "PBE+D3", "starting_structure": "a measured one from the Crystallography Open Database", "before_relaxation": {"space_group": "F-43m", "cell": {"a": 5.927}, "sites": [["Mn", "4a", 0, 0, 0], ["Ni", "4c", 0.25, 0.25, 0.25], ["Sb", "4b", 0.5, 0.5, 0.5]]}}, "measured": ["Measured at an unlisted temperature: a = 5.927 Å (Otto et al., Journal of Physics: Condensed Matter 1, 2341, 1989; COD 1538915). The relaxed volume is 4.3% smaller."], "notes_on_the_results": {"notes": ["Relaxed MnNiSb: space group F-43m, 3 atoms in the primitive cell, 16.61 Å³ per atom, 7.85 g/cm³", "Neighbours: Mn has 4 Ni at 2.53 Å and 6 Sb at 2.92 Å. Ni has 4 Sb at 2.53 Å and 4 Mn at 2.53 Å. Sb has 4 Ni at 2.53 Å and 6 Mn at 2.92 Å.", "Formation energy: −0.192 eV per atom, from antiferromagnetic γ-Mn (space group I4/mmm, not its usual form), ferromagnetic fcc Ni (space group Fm-3m) and rhombohedral Sb (space group R-3m).", "Magnetism: ferromagnetic, with a net moment of 4.00 μB per formula unit (μ₀M = 0.936 T). The moments within atomic spheres, whose radii are about 0.4 of each atom's shortest bond and so grow with it, are Mn 3.57, Ni 0.31, Sb −0.04 μB.", "This is the lowest state found from six collinear starts. On the structure relaxed from parallel spins, rougher runs with fewer k-points give the states these energies in meV per Mn, by the share of Mn–Mn pairs that are opposed: parallel, 0; 1/4 at 4.13 Å and half at 5.84 Å, +91; 2/3 at 4.13 Å and none at 5.84 Å, +185; 2/3 at 4.13 Å and 1/3 at 5.84 Å, +212. With each relaxed and with the full k-points, the best other state of short period lies 189 meV per Mn higher. An order that turns over less often, as with two layers up and two down, or unevenly, as with one spin in four, lies closer to parallel spins, at +91 meV per Mn in the rougher runs, but isn't counted as the best other state. The list leaves out further states, from +224 up.", "Band gap (PBE+D3): none, so it is a metal. The density of states at the Fermi level, averaged over about 0.1 eV, is 0.24 per eV per atom. Its spin polarisation is 100%, in favour of the majority spin. It is a half-metal: the minority spin has a gap of 0.56 eV, with the Fermi level 0.30 eV above the gap's lower edge."]}, "run_times": {"this_calculation": ["PBE+D3 single point, 10 runs (spin-polarised): from 2 s (3 atoms, 6×6×6 k-mesh) to 30 s (12 atoms, 256 k-points, light settings) on 4 vCPUs (AMD EPYC), summing to 1.9 min.", "PBE+D3 relaxation, 3 runs (spin-polarised): from 13 s (3 atoms, 9×9×9 k-mesh, 4 steps) to 49 s (6 atoms, 392 k-points, 4 steps) on 4 vCPUs (AMD EPYC), summing to 90 s.", "PBE+D3 single point with band energies, 2 runs (3 atoms, 16×16×16 k-mesh, spin-polarised): 14 s (bands at 22 k-points) and 19 s (bands at 145 k-points) on 4 vCPUs (AMD EPYC).", "s-dftd3, D3 dispersion energies at several volumes (3 atoms): 2 s on 4 vCPUs (Intel Xeon).", "Together these used 16 vCPU-minutes."]}}